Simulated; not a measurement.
{"formula": "Tl2Hg3S4", "space_group": "C2/c", "property": "an insulator's gap by self-consistent GW, the same whatever the starting functional", "method": {"name": "QSGW, starting from the crystal as relaxed in r²SCAN+rVV10", "program": "VASP 6.6.1; our DFT code", "as_run": ["QSGW, by VASP on top of our DFT code's G₀W₀, on the structure that r²SCAN+rVV10 relaxed in our DFT code, without spin–orbit coupling or phonons. Starting from HSE06, the levels and orbitals are iterated in both G and the screening."], "by_quantity": ["band gap, least direct gap: QSGW"], "in_general": "Quasiparticle self-consistent GW iterates the levels and orbitals until they reproduce themselves, so it doesn't depend on the starting functional. Its screening lacks the attraction between electrons and holes and is too weak, so its gaps were 0.55 eV wider than measured ones on average over 154 crystals (Großmann and colleagues, 2025). Spin–orbit coupling and phonons, which both narrow gaps, are left out. Our DFT code calculates the first step and VASP the further cycles. Our own scripts extrapolate the first step in plane waves and k-points, add the cycles' change, corrected for their coarse mesh, and interpolate onto denser bands."}, "notes": ["QSGW, by VASP on top of our DFT code's G₀W₀, on the structure that r²SCAN+rVV10 relaxed in our DFT code, without spin–orbit coupling or phonons. Starting from HSE06, the levels and orbitals are iterated in both G and the screening."], "structure": {"cell": {"a": 11.538, "b": 6.734, "c": 12.999, "beta": 114.91}, "sites": [["Tl", "8f", 0.1744, 0.0786, 0.0499], ["Hg", "4e", 0, 0.125, 0.25], ["Hg", "8f", 0.059, 0.3869, 0.6527], ["S", "8f", 0.0888, 0.3516, 0.4265], ["S", "8f", 0.1804, 0.1117, 0.7556]], "relaxed_in": "r²SCAN+rVV10", "starting_structure": "a measured one from the Crystallography Open Database"}, "values": {"band_gap_by_QSGW_in_eV": 2.74, "least_direct_gap_by_QSGW_in_eV": 2.93}, "notes_on_the_results": {"notes": ["Band gap by QSGW: 2.74 eV, indirect, from a point near k = (0.73, 0.4, −0.24) to Γ. The least direct gap is 2.93 eV, at the zone-boundary point k = (0.5, 0.5, 0). Here k is in the reciprocal axes of the conventional cell.", "Between the two edge states HSE06 gives a gap of 2.32 eV, one step of GW from it gives 2.68 and QSGW gives 2.74.", "Spin–orbit coupling changes r²SCAN's gap by under 0.02 eV, which isn't included."], "on_the_method": {"caveats": ["The numerical error is about ±0.09 eV, its largest part from the first step's extrapolations."], "uncertainty_of_the_calculation": {"band gap": "0.09 eV"}}}, "run_times": {"this_calculation": ["Our DFT code, G₀W₀@HSE06 quasiparticle energies with their ground state (18 atoms, 4 k-points, 1,150 bands, 100 eV screening cutoff): 56 s on 4 vCPUs (AMD EPYC).", "Our DFT code, G₀W₀@HSE06 quasiparticle energies with their ground state (18 atoms, 15 k-points, 1,150 bands, 100 eV screening cutoff): 49 s on 60 vCPUs (AMD EPYC).", "Our DFT code, G₀W₀@r²SCAN quasiparticle energies with their ground state, 2 runs (18 atoms, 3 k-points): 16 s (1,150 bands, 100 eV screening cutoff) and 30 s (1,245 bands, 105 eV screening cutoff) on 4 vCPUs (AMD EPYC).", "Our DFT code, G₀W₀@r²SCAN quasiparticle energies with their ground state (18 atoms, 3 k-points, 2,330 bands, 165 eV screening cutoff): 30 s on 16 vCPUs (AMD EPYC).", "Our DFT code, G₀W₀@r²SCAN quasiparticle energies with their ground state (18 atoms, 3 k-points, 4,486 bands, 260 eV screening cutoff): 81 s on 60 vCPUs (AMD EPYC).", "Our DFT code, r²SCAN+rVV10 single point with band energies (18 atoms, 24 k-points, bands at 4 k-points): 7 s on 4 vCPUs (AMD EPYC).", "Our DFT code, r²SCAN single point, 2 runs (18 atoms): 11 s (24 k-points) and 25 s (96 k-points) on 4 vCPUs (Intel Xeon 6975P-C).", "Our DFT code, r²SCAN single point with band energies, 5 runs (18 atoms, 24 k-points): from 7 s (bands at 2 k-points) to 27 s (bands at 17 k-points) on 4 vCPUs, summing to 96 s.", "Our DFT code, r²SCAN+SOC single point with band energies (18 atoms, 24 k-points, with a search for the band edges over many further k-points): 4 s on one H100 GPU."]}}